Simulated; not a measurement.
{"formula": "SrAgTeBr", "space_group": "R-3m", "property": "refractive index and optical absorption", "method": {"name": "r²SCAN+rVV10 by independent particles, moved to HSE06's gap, without excitons, local fields, phonons or spin–orbit coupling", "program": "dft", "known_error": "In our tests on 54 crystals with direct gaps over 1.2 eV, it missed the refractive index measured below the gap by 3% on average, while Abbe numbers were about a quarter too high, and absorption near the edge was often only half the measured."}, "notes": ["Local fields would lower the index and the absorption most for light polarised perpendicular to its layers. In our tests on four layered semiconductors, that index less the one within the layers was 0.2 to 0.6 too high, so a large birefringence may be half the real one, and a small one many times too small or of the wrong sign. If p, d or f levels of Te form a band edge, spin–orbit coupling mixes them, which can shrink the spread between polarisations.", "The onsets share the error of HSE06's gap. In our tests on 80 compounds of Cu or Ag, HSE06 missed the measured gap by 0.35 eV on average, and was usually too narrow.", "The remaining notes are on the crystal's structure and ground state.", "r²SCAN+rVV10 puts Cu's and Ag's filled d levels too high, so such a compound's gap is typically 0.6 to 1.1 eV too narrow, and can close.", "With spin–orbit coupling a gap in r²SCAN+rVV10 is usually too narrow, so it needn't be nearer the real one than the gap without."], "caution": "Some of these results are doubtful; see the notes after them.", "values": {"refractive_index_at_long_wavelengths": 2.34, "electronic_permittivity": 5.46, "refractive_index_at_589_nm": 2.52, "refractive_index_at_589_nm_by_polarisation": {"across c": 2.55, "along c": 2.47}, "birefringence_at_long_wavelengths": 0.041, "birefringence_at_589_nm": 0.085, "abbe_number": null, "onset_of_direct_absorption_at_1_per_μm_eV": 2.54, "onset_above_band_gap_eV": 0.04, "onset_of_direct_absorption_at_10_per_μm_eV": 3.24, "direct_absorption_at_589_nm_per_μm": 0, "efficiency_of_an_ideal_solar_cell_0.5_μm_thick_by_direct_absorption_percent": 11.3}, "structure": {"cell": {"a": 4.664, "c": 39.734}, "sites": [["Ag", "6c", 0, 0, 0.1899], ["Sr", "6c", 0, 0, 0.4029], ["Te", "6c", 0, 0, 0.1179], ["Br", "6c", 0, 0, 0.3]], "relaxed_in": "r²SCAN+rVV10", "starting_structure": "a calculated one from the Alexandria database"}, "ground_state": {"method": "r²SCAN+rVV10", "program": "dft", "energy_above_hull_meV_per_atom": 37, "magnetic_order": "none"}, "notes_on_the_results": {"notes": ["Every transition is moved up by 0.43 eV, which makes the least direct gap 2.50 eV, as in HSE06. That is also its band gap.", "The transition across r²SCAN+rVV10's least direct gap, at Γ, is allowed: its Kane energy 2|p|²/m is 4.44 eV, as a mean over polarisations (6.7 across c and 0.00 along c). That is summed over the 2 transitions within about 0.03 eV of the lowest.", "Some polarisation reaches 1 per μm at 2.52 eV, and at 2.82 eV all of them do, a spread of 0.30 eV. By axis, it is first reached at 2.52 eV across c and 2.82 eV along c.", "Up to 10 eV, the mean ε₂, smoothed by 0.1 eV, has peaks of 8.0 at 4.7 eV, 7.7 at 6.0 eV and 4.9 at 7.9 eV.", "The mean index rises by 0.2316 from 656 to 486 nm, for an Abbe number of 6.6, which doesn't count, since the crystal absorbs at or near those wavelengths.", "Sunlight (AM1.5G) offers 6.2 mA/cm² above the band gap of 2.50 eV, of which a film 500 nm thick on a mirror, with no reflection at its front, absorbs 5.6. With only the radiative loss of a perfect absorber with that gap, a film's efficiency would be 11.3%.", "Spin–orbit coupling, which is left out, narrows the least direct gap by 0.23 eV, and may move the onsets by as much."]}, "run_times": {"this_property": ["HSE06 single point with band energies (8 atoms, 49 k-points, bands at 2 k-points): 10 s on 16 vCPUs (AMD EPYC).", "r²SCAN+rVV10 single point with independent-particle optics (8 atoms, 100 k-points, 106 bands, k·p interpolation between the k-points): 30 s on 4 vCPUs (AMD EPYC).", "r²SCAN+rVV10 single point with independent-particle optics (8 atoms, 100 k-points, 1 k-point for the optics, 26 empty bands): 17 s on 4 vCPUs (AMD EPYC).", "Together these used 5.8 vCPU-minutes."]}}